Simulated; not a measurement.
{"formula": "Ti3AlC2", "space_group": "P6_3/mmc", "property": "relaxed structure and ground state", "method": {"name": "AM05", "program": "VASP 6.6.1", "in_general": "The crystal is relaxed with density functional theory in VASP, a plane-wave PAW code, using AM05, a GGA functional, with spin. DFT starts from a learned potential's guess (PET-MAD or PET-OMat) where that lies near the starting structure, and from the starting structure too where the guess goes far. A few collinear magnetic orders are tried wherever a moment survives, and the relaxation keeps the starting symmetry unless such an order lowers it. All this is at 0 K, for perfectly ordered crystals, without zero-point energy, spin–orbit coupling, a Hubbard U or long-range dispersion forces. VASP gives the energies, forces and stresses, and our own optimiser moves the atoms and the cell, with the stress corrected for the finite cutoff."}, "values": {"volume_Å3_per_atom": 12.4, "density_g_per_cm3": 4.34, "band_gap_eV": 0.0, "magnetic_order": "none"}, "structure": {"cell": {"a": 3.046, "c": 18.514}, "sites": [["Ti", "2a", 0, 0, 0], ["Ti", "4f", "1/3", "2/3", 0.1266], ["Al", "2b", 0, 0, 0.25], ["C", "4f", "1/3", "2/3", 0.569]], "relaxed_in": "AM05", "starting_structure": "a calculated one from the Materials Project", "before_relaxation": {"space_group": "P6_3/mmc", "cell": {"a": 3.072, "c": 18.624}, "sites": [["Ti", "2a", 0, 0, 0], ["Ti", "4f", "1/3", "2/3", 0.1274], ["Al", "2b", 0, 0, 0.25], ["C", "4f", "1/3", "2/3", 0.5695]]}}, "notes_on_the_results": {"notes": ["Relaxed Ti₃AlC₂: space group P6_3/mmc, 12 atoms in the primitive cell, 12.40 Å³ per atom, 4.34 g/cm³", "Neighbours: Ti1 has 6 C at 2.17 Å and 12 Ti (6 at 2.93 and 6 at 3.05 Å) [TiC₆ octahedron]. Ti2 has 3 C at 2.06 Å, 3 Al at 2.88 Å and 9 Ti (3 at 2.93 and 6 at 3.05 Å). Al has 6 Ti at 2.88 Å and 6 Al at 3.05 Å [anticuboctahedron]. C has 6 Ti (3 at 2.06 and 3 at 2.17 Å) [CTi₆ octahedron, angles 88 to 96°].", "Elemental C couldn't be calculated in AM05, so there is no formation energy.", "Magnetism: no moments. No lower state came from starting with parallel spins.", "Band gap (AM05): none, so it is a metal. Its electrons could fill whole bands, but these overlap the next by at least 1.60 eV. The density of states at the Fermi level, averaged over about 0.1 eV, is 0.28 per eV per atom."]}, "run_times": {"this_calculation": ["VASP, AM05 single point, 4 runs (12 atoms): from 29 s (36 k-points, spin-polarised, light settings) to 72 s (507 k-points) on 16 vCPUs, summing to 3.5 min.", "The learned potential PET-OMat, finite-difference Hessian to precondition DFT's relaxation (12 atoms): 12 s on 4 vCPUs (AMD EPYC).", "VASP, AM05 relaxation (12 atoms, 200 k-points, 4 steps): 3.4 min on 16 vCPUs (AMD EPYC).", "VASP, AM05 single point with band energies (12 atoms, 507 k-points, bands at 90 k-points): 2.0 min on 16 vCPUs (Intel Xeon).", "Together these used 2.4 vCPU-hours."]}}